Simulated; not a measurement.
{"formula": "Na2Tl2MnO6", "space_group": "C2/m", "property": "effective masses", "method": {"name": "r²SCAN without spin–orbit coupling or phonons, as the bare bands' conductivity masses, averaged over each edge's carriers at 300 K", "program": "The DFT code and BoltzTraP2 26.3.1", "known_error": "We have no test on magnets or on bands as narrow as its holes', whose masses depend strongly on the functional, and whose real carriers often hop as small polarons."}, "notes": ["A carrier's mass is the harmonic mean over directions.", "The distance to the next band is the least at one k-point, among the states within 0.1 eV of the edge.", "The moments are held in their order, which a real crystal may have lost at 300 K. Another order, even of nearly the same energy, can halve or double a heavy mass.", "The remaining notes are on the crystal's structure and ground state.", "r²SCAN can choose the wrong magnetic order, or give one to a crystal that really has none."], "caution": "The crystal's structure or ground state is in some doubt; see the notes after the results.", "structure": {"cell": {"a": 5.655, "b": 9.542, "c": 5.775, "beta": 107.58}, "sites": [["Na", "4g", 0, 0.1592, 0], ["Tl", "4h", 0, 0.3359, 0.5], ["Mn", "2c", 0, 0, 0.5], ["O", "4i", 0.2184, 0, 0.3035], ["O", "8j", 0.2012, 0.146, 0.6996]], "relaxed_in": "r²SCAN", "starting_structure": "a calculated one from the Alexandria database"}, "values": {"electron_mass_mₑ": 0.46, "electron_masses_by_direction_mₑ": {"at 2° from a": 0.33, "along b": 0.4, "at 2° from the normal to the ab plane": 1.0}, "electron_density_of_states_mass_mₑ": 0.49, "effective_density_of_conduction_states_at_300_K_per_cm3": 8.7e+18, "distance_to_the_next_conduction_band_of_its_spin_eV": 0.78, "hole_mass_mₑ": 6.9, "hole_masses_by_direction_mₑ": {"along b": 3.9, "at 16° from the normal to the bc plane": 8.1, "at 16° from c": 18}, "hole_density_of_states_mass_mₑ": 6.7, "effective_density_of_valence_states_at_300_K_per_cm3": 4.4e+20, "distance_to_the_next_valence_band_of_its_spin_eV": 0.01}, "ground_state": {"method": "r²SCAN", "program": "dft", "energy_above_hull_meV_per_atom": 76, "magnetic_order": "antiferromagnetic"}, "notes_on_the_results": {"notes": ["The magnetic cell is twice as large as the crystal's primitive cell. That folds the bands, so the next band can be the same one, brought from another wavevector.", "The remaining notes are on the crystal's structure and ground state.", "A non-collinear magnetic order, of which none was calculated, is likely to be lower.", "Without a U, the gap in r²SCAN of a compound with moments on an open d shell can be several times too narrow."]}, "run_times": {"this_property": ["r²SCAN single point with band energies, 6 runs (22 atoms, 147 k-points, spin-polarised): from 40 s (bands at 55 k-points) to 91 s (bands at 320 k-points) on 16 vCPUs, summing to 5.7 min.", "BoltzTraP2, band interpolation and Boltzmann transport (22 atoms, 14 bands, 576 irreducible k-points): 29 s on 4 vCPUs (Intel Xeon).", "Together these used 94 vCPU-minutes."]}}